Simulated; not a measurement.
{"formula": "La2Pd3AuSb4", "space_group": "P-4m2", "property": "electric field gradients and quadrupole couplings", "method": {"name": "r²SCAN", "program": "our DFT code", "known_error": "These runs use's own PAW data, which differ from the ground state's."}, "notes": ["The gradients are for atoms at rest. Vzz is the tensor's principal value of largest size. A coupling is the size of eQVzz/h, for the isotope's tabulated quadrupole moment Q (Stone, IAEA, INDC(NDS)-0833, 2021). A site's number counts its element's sites in the structure's order.", "Spin–orbit coupling is left out, which can move the gradients at and beside Au and Sb. In our tests it moved some heavy elements' by next to nothing, and Bi's in Bi₂Se₃ by over half."], "values": {"sites": {"La": {"Vzz_1e21_V_per_m2": -1.0, "asymmetry": 0.49, "isotope": "139La", "quadrupole_coupling_size_MHz": 4.97, "highest_NQR_line_MHz": 1.04}, "Pd1": {"Vzz_1e21_V_per_m2": -2.3, "asymmetry": 0.0, "isotope": "105Pd", "quadrupole_coupling_size_MHz": 36.6, "highest_NQR_line_MHz": 11.0}, "Pd2": {"Vzz_1e21_V_per_m2": -1.15, "asymmetry": 0.51, "isotope": "105Pd", "quadrupole_coupling_size_MHz": 18.4, "highest_NQR_line_MHz": 5.28}, "Au": {"Vzz_1e21_V_per_m2": -6.35, "asymmetry": 0.0, "Vzz_axis": "along c", "isotope": "197Au", "quadrupole_coupling_size_MHz": 83.9, "highest_NQR_line_MHz": 42.0}, "Sb1": {"Vzz_1e21_V_per_m2": -19.9, "asymmetry": 0.0, "isotope": "121Sb", "quadrupole_coupling_size_MHz": 262, "highest_NQR_line_MHz": 78.5}, "Sb2": {"Vzz_1e21_V_per_m2": -21.5, "asymmetry": 0.0, "isotope": "121Sb", "quadrupole_coupling_size_MHz": 282, "highest_NQR_line_MHz": 84.6}, "Sb3": {"Vzz_1e21_V_per_m2": 7.99, "asymmetry": 0.78, "isotope": "121Sb", "quadrupole_coupling_size_MHz": 105, "highest_NQR_line_MHz": 28.8}}}, "structure": {"cell": {"a": 4.714, "c": 10.535}, "sites": [["La", "2g", 0, 0.5, 0.2439], ["Pd", "1a", 0, 0, 0], ["Pd", "2g", 0, 0.5, 0.6204], ["Au", "1b", 0.5, 0.5, 0], ["Sb", "1c", 0.5, 0.5, 0.5], ["Sb", "1d", 0, 0, 0.5], ["Sb", "2g", 0, 0.5, 0.8672]], "relaxed_in": "r²SCAN", "starting_structure": "a calculated one from the Alexandria database"}, "ground_state": {"method": "r²SCAN", "program": "our DFT code", "energy_above_hull_meV_per_atom": 36, "magnetic_order": "none"}, "notes_on_the_results": {"notes": ["By Löwdin's projections in our DFT code, Au's d orbitals hold 9.65 electrons, and dxy + dx²−y² − (dxz + dyz)/2 − dz² is +0.01, with z along the axis of Vzz. These counts move charge from anions to cations, so they compare only between sites with like neighbours, and to about 0.03 electron. A positive imbalance makes Vzz more positive, but uneven p orbitals, which aren't counted, often outweigh it.", "The gradient at Pd1 and Pd2 is what is left of large parts that cancel. In our repeats of gradients over 0.3 × 10²¹ V/m² that passed our other checks, our DFT code's and VASP's sizes differed by over a quarter at 3 of 36 sites of Pd.", "The gradient at Au is less sure than the known error says. Those of linear gold(I) were 11 to 38% too small, and those of square-planar gold(III) up to 1.9 mm/s off, most of all where the measured one is near zero.", "At La, Pd1, Pd2, Sb1, Sb2 and Sb3, a coarser mesh of k-points may change the gradient by up to a quarter, or by 0.04 × 10²¹ V/m² where it is small."]}, "run_times": {"this_property": ["Our DFT code, r²SCAN single point with electric field gradients (10 atoms, 1,690 k-points): 2.3 min on 4 vCPUs (Intel Xeon).", "Our DFT code, r²SCAN single point with electric field gradients on a coarser k-mesh as a check (10 atoms, 784 k-points): 54 s on 4 vCPUs (Intel Xeon).", "Our DFT code, r²SCAN single point (10 atoms, 384 k-points): 60 s on 4 vCPUs (Intel Xeon).", "Together these used 17 vCPU-minutes."]}}